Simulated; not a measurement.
{"formula": "Sr3PtZn", "space_group": "P2_1/m", "property": "plasma frequency and Fermi velocity", "method": {"name": "r²SCAN", "program": "The DFT code and BoltzTraP2 26.3.1", "known_error": "In our tests on 28 metals, its plasma frequencies missed the measured ones by 13% in the median and were mostly too high, most of all in the magnets Fe and FeSn, at 1.7 and 2.6 times the measured."}, "notes": ["BoltzTraP2 interpolated the bands from 1208 irreducible k-points. The sums over the Fermi surface are at 300 K, without spin–orbit coupling. The plasma frequency is Drude's, unscreened. All electrons are taken to have one mean free path λ, which isn't calculated. Correlations that make electrons heavier are left out."], "values": {"plasma_frequency_eV": 3.12, "rms_fermi_velocity_1e5_m_per_s": 3.91, "resistivity_times_mean_free_path_1e-16_ohm_m2": 21.9, "lowest_plasma_frequency_eV": 2.87, "highest_plasma_frequency_eV": 3.39, "resistivity_times_mean_free_path_along_best_axis_1e-16_ohm_m2": 20.0, "resistivity_times_mean_free_path_along_worst_axis_1e-16_ohm_m2": 25.7}, "structure": {"cell": {"a": 7.415, "b": 4.293, "c": 11.083, "beta": 103.94}, "sites": [["Sr", "2e", 0.2171, 0.25, 0.0675], ["Sr", "2e", 0.2495, 0.25, 0.4343], ["Sr", "2e", 0.7681, 0.25, 0.238], ["Pt", "2e", 0.9217, 0.25, 0.7789], ["Zn", "2e", 0.5668, 0.25, 0.7231]], "relaxed_in": "r²SCAN", "starting_structure": "a calculated one from the Alexandria database"}, "ground_state": {"method": "r²SCAN", "program": "dft", "energy_above_hull_meV_per_atom": 48, "magnetic_order": "none"}, "notes_on_the_results": {"notes": ["The plasma frequency is 3.39 eV at 6° from the normal to the bc plane, 3.07 along b and 2.87 at 6° from c, with a root mean square of 3.12. On their own k-mesh, these sums have 0.83 states per eV and atom at the Fermi level.", "The resistivity times λ is 20.0 × 10⁻¹⁶ Ω m² along b, 20.9 at 6° from a and 25.7 at 6° from the normal to the ab plane, with a harmonic mean of 21.9."]}, "run_times": {"this_property": ["r²SCAN single point with band energies, 7 runs (10 atoms, 144 k-points): from 10 s (bands at 168 k-points) to 35 s (bands at 1,208 k-points) on 16 vCPUs (AMD EPYC), summing to 2.4 min.", "BoltzTraP2, band interpolation and Boltzmann transport, 4 runs (10 atoms, 6 bands): from 3 s (74 irreducible k-points) to 8 s (1,208 irreducible k-points) on 4 vCPUs (AMD EPYC), summing to 20 s.", "Together these used 39 vCPU-minutes."]}}